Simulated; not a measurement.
{"fragment": "AlH(EtCp)", "formula": "AlC7H10", "abbreviations": {"EtCp": "ethylcyclopentadienyl, C7H9"}, "face": "CoAl(110)", "about": "Part of a network of reactions for the thermal atomic layer deposition of CoAl on itself. The slab was cut from the crystal at rev-vdW-DF2's lattice (a = 2.839 Å), and is 6.2 Å thick, with its lowest 50% of atoms held and Al and Co outermost. It's the face that NiAl and RhAl have lowest in rev-vdW-DF2, and its surface energy is 5% above that of CoAl's own lowest, (210), at the middle of the film's range of chemical potentials. In rev-vdW-DF2's tests of this slab with Cl, CO and an adatom, a finer k-mesh than the energies' moved an energy of adsorption by up to 0.02 eV (0.8%), a wider cell (where the site was the same) by 0.006 eV (0.3%), and more held layers by 0.04 eV (1.9%), where the percentages are of those energies' mean size. The clean slab has no moment in rev-vdW-DF2, but r²SCAN+rVV10 has a magnetic state that is 41 meV an atom lower, which isn't used.", "method": "Plane-wave PAW DFT. rev-vdW-DF2 made the structures and vibrations, from starts that learned potentials proposed, and r²SCAN+rVV10, optB88-vdW and RPBE are single points on those structures. optB88-vdW is close kin to rev-vdW-DF2, so their agreement shows little, and RPBE has no dispersion, so it binds large fragments too weakly. A star marks what is adsorbed. Each fragment is alone in its cell on a clean face, where a film that grows is crowded and rough. Energies are electronic, with no zero-point energy unless they say so. The slab is Al32Co32, with its lowest 32 atoms held, in a cell of 0.91 nm² by 25 Å, with a dipole correction. Its k-mesh is 2×2 shifted for structures and 3×3 shifted for energies, which are extrapolated from a Gaussian smearing of 0.2 eV. Each energy had a search for lower electronic states. rev-vdW-DF2's also tested for a magnet, and the other methods have spin only where it found one. Free molecules and solids were relaxed in rev-vdW-DF2 too, in cells and meshes of their own, and each method has one cutoff for them and the slab. Atoms count as bonded within 1.22 times the sum of their covalent radii plus 0.1 Å, and hollows of different stacking aren't told apart. Wavenumbers are with the slab held still, so by the reduced mass the stretch of a bond to one of its atoms is too low, by up to about half where that atom is much the lighter.", "search": "The learned potential PET-MAD relaxed 112 starts, which were made by docking it at random sites. It then tried 96 changes to the lowest. Another learned potential relaxed 144 more starts. DFT relaxed 5 of the proposed structures.", "known_errors": ["Against 9 binding energies of H, O and small molecules on Ru, Rh and Ir, derived from measurements, the mean absolute error was 0.33 eV (29% of the mean size) in rev-vdW-DF2, 0.49 (43%) in r²SCAN+rVV10, 0.33 (29%) in optB88-vdW and 0.29 (25%) in RPBE. In rev-vdW-DF2, all of them were too strong. RPBE's error is mostly that of NH₃ and two alkanes, which it binds too weakly or not at all. In rev-vdW-DF2, 7 differences between them of over 0.2 eV (0.61 on average) were 25% off, and 100% had the right sign. So rev-vdW-DF2 missed our pass mark (0.2 eV and 25%, with differences under 50% off and 85% right in sign). Trends between faces are barely tested. No measured case had a halogen, a precursor or a large ligand, or was on Mo or a compound.", "In all 26 whole reactions that were checked against tabulated enthalpies (of metal halides, carbonyls and RuO₄), all four methods put the way from the gaseous precursor to the film too far uphill, by a mean 1.6 to 1.9 eV a molecule (47% to 57% of the mean size). Their spread doesn't show this error, and how it's shared among the steps is unknown.", "A random 75 early fragments were searched again, about three times as hard and from another seed. In rev-vdW-DF2 that found a state over 0.1 eV lower (3% of a mean formation energy) in 6 of them, by at most 0.8 eV. The larger ones among them had had about 50 to 65 starts on PET-MAD, where later ones have 112."], "first_starts_that_became_something_else_on_PET-MAD": {"Al(EtCp)* + H*": 64, "AlH* + (EtCp)*": 2, "Al* + (EtCp)* + H*": 1}, "formation_energy_eV": {"reaction": "Al(solid) + 7 CH4(g) → AlH(EtCp)* + 9 H2(g)", "rev-vdW-DF2": 4.5, "r²SCAN+rVV10": 4.96, "optB88-vdW": 4.64, "RPBE": 7.37, "range": "2.87 eV, 53% of their mean size (0.46 eV without RPBE)", "signs": "agree"}, "in_rev-vdW-DF2": {"bonded": "Al to 2 Al and 2 Co; C to 1 Co (×2); C to 1 Al and 1 Co (×2); H to 1 Co", "bonds_to_the_slab_Å": {"Al1–Co(s)": [2.29, 2.39], "Al1–Al(s)": [2.52, 2.98], "C9–Co(s)": [2.16], "C10–Co(s)": [2.08], "C10–Al(s)": [2.53], "C12–Co(s)": [2.07], "C12–Al(s)": [2.51], "C14–Co(s)": [2.09], "H18–Co(s)": [1.55]}, "own_bonds_Å": {"C2–C6": 1.52, "C6–C9": 1.52, "C9–C10": 1.45, "C10–C12": 1.5, "C12–C14": 1.45, "Al1–C16": 2.09, "C9–C16": 1.54, "C14–C16": 1.53, "Al1–H18": 1.96}, "bader_charge_e": -0.28, "bader_charges_e": {"Al1": 1.52, "C2": 0.01, "C6": 0.05, "C9": -0.14, "C10": -0.24, "C12": -0.24, "C14": -0.19, "C16": -0.63}, "work_function_eV": {"clean": 5.0, "with_it": 3.73}, "d_band_centre_of_the_bonded_atoms_when_clean_eV": -0.72, "largest_move_of_a_slab_atom_Å": 0.27, "wavenumbers_cm-1": "95 102 135 150 172 212 227 257 262 282 318 335 346 403 451 535 561 616 681 714 748 800 833 853 900 933 948 961 978 1017 1032 1048 1084 1137 1166 1241 1251 1272 1308 1332 1341 1388 1424 1432 1701 2752 2814 2867 2898 2959 3002 3014 3025 3032", "poses_and_their_eV_above_it_on_the_structures_mesh": [["Al to 2 Al and 2 Co; C to 1 Co (×2); C to 1 Al and 1 Co (×2); H to 1 Co", 0.0], ["Al to 2 Al and 2 Co; C to 1 Co (×2); H to 1 Co (×2)", 0.3]], "structure_Å": "Al1 0.00 0.00 1.66; C2 -0.77 5.03 2.97; H3 -1.79 5.34 3.25; H4 -0.55 5.50 1.98; H5 -0.07 5.46 3.69; C6 -0.62 3.52 2.92; H7 0.43 3.26 2.66; H8 -0.76 3.12 3.94; C9 -1.58 2.72 2.04; C10 -2.96 3.12 1.87; H11 -3.34 4.03 2.35; C12 -3.83 1.91 1.83; H13 -4.81 1.93 2.31; C14 -2.97 0.74 1.91; H15 -3.36 -0.16 2.39; C16 -1.57 1.20 2.33; H17 -1.52 1.10 3.43; H18 1.16 1.54 1.35; Al(s) -1.27 1.03 -0.26; Al(s) 2.06 -1.33 -0.04; Co(s) 1.25 1.02 -0.10; Co(s) -0.41 -1.32 -0.18; Co(s) -2.05 3.30 0.01; Al(s) -4.55 3.36 -0.08; Co(s) -3.67 1.03 -0.03"}, "doubts": ["Some of these results are doubtful; see the notes after them."], "notes_on_the_results": {"doubts": ["It has a ring that lies on the slab, and holds its Al by only one carbon, so it's well on the way to splitting.", "In DFT 2 of its 5 starts didn't stay whole, and the lowest of those became Al(EtCp)* + H*, so this minimum may be a high and short-lived one, whose energy is no guide to how strongly the face binds it."]}, "run_times": ["a search for a fragment's poses with the learned potential PET-MAD (82 atoms): 560 s on 16 vCPUs (AMD EPYC).", "relaxations with a learned potential, and not DFT (82 atoms): 24 s on one shared H100.", "rev-vdW-DF2 relaxation of a slab, 6 runs (64 to 82 atoms): 17 to 383 s each on 16 vCPUs (AMD EPYC, Intel Xeon).", "rev-vdW-DF2 single point on a slab, with a search for lower electronic states, 3 runs (64 to 82 atoms): 11 to 386 s each on 16 vCPUs (AMD EPYC).", "r²SCAN+rVV10 single point on a slab, with a search for lower electronic states, 2 runs (64 to 82 atoms): 66 to 85 s each on 16 vCPUs (AMD EPYC).", "optB88-vdW single point on a slab, with a search for lower electronic states, 2 runs (64 to 82 atoms): 23 to 29 s each on 16 vCPUs (AMD EPYC).", "RPBE single point on a slab, with a search for lower electronic states, 2 runs (64 to 82 atoms): 18 to 35 s each on 16 vCPUs (AMD EPYC, Intel Xeon).", "rev-vdW-DF2 force constants of an adsorbate by finite differences in the DFT code, 3 runs (82 atoms): 839 to 1,249 s each on 16 vCPUs (Intel Xeon)."]}